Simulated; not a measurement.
{"formula": "Zr3NbO", "space_group": "Pm-3m", "property": "orbital make-up of the electronic states", "method": {"name": "r²SCAN, with Löwdin's projections of the states", "program": "our DFT code", "known_error": "In our tests on 61 crystals, our DFT code and VASP agreed within 0.05 eV on a centre and 1 point on a share nine times in ten, but another choice of orbitals often changes a share by 10 to 60% of itself, and typically moves a centre by 0.1 eV, or by 0.3 for an early metal's d and 0.7 for a metal's p."}, "notes": ["Our DFT code projects the states on free atoms' orbitals, made orthogonal by Löwdin's method, and our own script averages over energy, so counts and shares are approximate.", "A shell's centre is the mean energy of the middle 80% of its filled states, over all its element's atoms, and its marks are the means around their 10% and 90% points. Its count includes its share of the bonds, so a formally empty shell has one too.", "What a shell has below the lowest energy that is counted, as in the 2s bands of N, O and F, is left out, so its count can be short.", "Energies are from the Fermi level, and states are counted down to −12 eV. A shell may have gaps between its marks, so its centre is a mean and needn't be a level. Weight in a distant band can pull a mark far out, and the centre too.", "Densities of states are of both spins, and are converged to about 5%, except beside narrow peaks and in dips. Those at the Fermi level are averaged over about 0.1 eV, so beside a steep edge they take in its tail.", "The rest of the states lies in shells that aren't named, such as most elements' outer s, or in no orbital, as between the atoms. Most metals' empty p shells aren't projected on, so their neighbours' counts and shares take in part of that weight."], "structure": {"cell": {"a": 4.487}, "sites": [["Zr", "3c", 0, 0.5, 0.5], ["Nb", "1a", 0, 0, 0], ["O", "1b", 0.5, 0.5, 0.5]], "relaxed_in": "r²SCAN", "starting_structure": "a calculated one from the Alexandria database"}, "values": {"filled_shells": {"Zr 4d": {"electrons_per_atom": 2.9, "centre_eV": -1.99, "lower_mark_eV": -5.8, "upper_mark_eV": -0.6}, "Nb 4d": {"electrons_per_atom": 4.3, "centre_eV": -1.53, "lower_mark_eV": -2.7, "upper_mark_eV": -0.4}, "O 2p": {"electrons_per_atom": 4.8, "centre_eV": -7.39, "lower_mark_eV": -8.3, "upper_mark_eV": -6.3}}, "states_at_the_fermi_level_per_eV_per_atom": 0.54, "mean_states_per_eV_per_atom_in_ranges_from_the_fermi_level": {"−1.5 to 0 eV": 0.78, "−0.3 to 0 eV": 0.56, "0 to 0.3 eV": 0.92, "0 to 1.5 eV": 1.03}, "shares_at_the_fermi_level_percent": {"Zr 4d": 50, "Nb 4d": 33, "O 2p": 1, "the rest": 17}, "states_at_the_fermi_level_per_eV_per_atom_of_its_element": {"Zr 4d": 0.45, "Nb 4d": 0.88, "O 2p": 0.028}}, "ground_state": {"method": "r²SCAN", "program": "our DFT code", "energy_above_hull_meV_per_atom": 96, "magnetic_order": "none"}, "notes_on_the_results": {"notes": ["Within 1.5 eV of the Fermi level the density of states, per eV and atom and averaged over about 0.1 eV, is highest (1.44) at +0.70 eV. Within 1.5 eV of the Fermi level it is lowest (0.54) at the Fermi level."]}, "run_times": {"this_property": ["Our DFT code, r²SCAN single point with density of states (5 atoms, 8×8×8 k-mesh, 15×15×15 k-mesh for the density of states): 9 s on 4 vCPUs (AMD EPYC)."]}}